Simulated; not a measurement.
{"formula": "Fe2Sb3As", "space_group": "Pm", "property": "magnetocrystalline anisotropy and orbital moments", "method": {"name": "r²SCAN with spin–orbit coupling, in the projected form, by second variation, summed by tetrahedra, without the spins' canting", "program": "dft", "known_error": "On 20 ferromagnetic metals in our tests, given their measured structures and orders, it had the measured easy direction for 16 and the anisotropy constant within a factor of two for 10, but another order can reverse its sign. r²SCAN has no unique form for spins that can tilt. On 60 random magnets with small cells, in the DFT code but with smearing, older PAW data and coarser k-meshes, the spin–orbit part in its multicollinear form, which we trust less, differed from the projected form's by a median of 21%, and had the other sign for 6."}, "notes": ["The anisotropy is for 0 K, and includes the dipolar energy. We haven't tested the orbital moments against measurements.", "The remaining notes are on the crystal's structure and ground state.", "r²SCAN puts the magnetic metals Cr, Fe and Co too low in energy beside many of their compounds, so one that has been made can seem unstable, most of all where that element is among its competing phases.", "r²SCAN can give a metal moments that are too large, or that the real one lacks, and can choose the wrong order."], "values": {"anisotropy_constant_MJ_per_m3": 0.36, "anisotropy_energy_meV_per_magnetic_atom": 0.13, "easy_axis": "[0.41 0 1]", "hard_axis": "b", "direction_is_clear_of_the_k_point_error": true, "spin_magnetisation_T": 0.09, "orbital_moments_μB": {"spins along [0.41 0 1]": {"Fe1": 0.063, "Fe2": 0.058, "Sb1": 0.0, "As": -0.001}, "spins along [1 0 −0.29]": {"Fe1": 0.066, "Fe2": 0.052, "Sb1": 0.002, "As": 0.003}}}, "structure": {"cell": {"a": 5.554, "b": 3.364, "c": 6.381, "beta": 91.53}, "sites": [["Fe", "1a", 0, 0, 0], ["Fe", "1b", 0.4663, 0.5, 0.4783], ["Sb", "1a", 0.1716, 0, 0.6259], ["Sb", "1a", 0.7685, 0, 0.346], ["Sb", "1b", 0.662, 0.5, 0.8525], ["As", "1b", 0.2855, 0.5, 0.1342]], "relaxed_in": "r²SCAN", "starting_structure": "a calculated one from the Open Quantum Materials Database"}, "ground_state": {"method": "r²SCAN", "program": "dft", "energy_above_hull_meV_per_atom": 90, "magnetic_order": "ferrimagnetic"}, "notes_on_the_results": {"notes": ["In the calculated order, spins are parallel out to 3.36 Å, and opposed in all of the Fe1–Fe2 pairs at 4.29 Å and in all at 4.59 Å. An element's sites are numbered as they come in the structure. The real crystal's pattern can be another.", "Spin–orbit coupling is added to the collinear state by second variation. In r²SCAN the spin moments within atomic spheres are Fe1 2.13, Fe2 −1.29 μB.", "The easiest direction is [0.41 0 1]. Spins along [1 0 −0.29] cost 0.133 meV per magnetic atom more, and along b, the hardest, 0.213. The barrier between the first two is K = 0.359 MJ/m³, to within about 0.035 from the k-points and how they are summed.", "In meV per magnetic atom, the energy along [1 0 −0.29] less that along [0.41 0 1] is made of +0.140 from spin–orbit coupling in second variation with smearing, −0.004 from removing the smearing and −0.002 from the dipolar fields between the atoms (without a sample's shape). Half the change in each element's spin–orbit energy is Fe +0.127, Sb +0.029, As −0.023. That splits what two elements cause together equally between them, and would add up to the first part if second order were exact.", "Orbital moments are means over a site's atoms, projected on orthogonalised (Löwdin) atomic orbitals, in second variation, and positive where parallel to the atom's spin.", "The anisotropy field 2|K|/M would be 10.1 T and the hardness 7.51, but no field, magnetic hardness or energy product is given as a value where μ₀M is under 0.2 T.", "The dipolar part is summed over the spin density of the run without spin–orbit coupling. It leaves out each atom's field on itself, taking an atom to be all the points that lie nearest to it.", "In its projected form, r²SCAN sees the spin density only along the direction that is being tested, so a tilt of the spins away from that direction has no exchange field. Symmetry lets the spins cant when they lie along some of these directions. The projected form leaves out the energy of that canting, which can exceed the whole anisotropy, and reverse its sign.", "The finest k-mesh has 9,720 points. The directions' energies are summed on it by tetrahedra, which have no smearing but converge more slowly with the k-mesh. The density, the spin and orbital moments and the elements' shares have a Gaussian smearing of 0.1 eV. The PAW data and the cutoff, of 561 eV, are the defaults of the DFT code."]}, "run_times": {"this_property": ["r²SCAN single point (6 atoms, 360 k-points, spin-polarised): 43 s on 4 vCPUs (Intel Xeon).", "NumPy and SciPy, dipolar sum over the spin density: 3 s on 4 vCPUs (Intel Xeon).", "r²SCAN single point with force-theorem magnetic anisotropy, continued from the converged state, 2 runs (6 atoms, 360 k-points, spin-polarised): 5.8 min (2,880-point k-mesh for the non-self-consistent bands) and 15 min (9,720-point k-mesh for the non-self-consistent bands) on 4 vCPUs (Intel Xeon).", "Together these used 87 vCPU-minutes."]}}